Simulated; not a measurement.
{"formula": "Nb3MnB7", "space_group": "Cmcm", "property": "altermagnetism and spin splitting", "method": {"name": "r²SCAN", "program": "dft", "known_error": "Its classing of a given order agreed with a second analysis for all 137 antiferromagnets in our tests, so it is as sure as the calculated order and structure."}, "notes": ["The remaining notes are on the crystal's structure and ground state.", "r²SCAN can give a metal moments that are too large, or that the real one lacks, and can choose the wrong order."], "structure": {"cell": {"a": 3.157, "b": 14.38, "c": 8.851}, "sites": [["Nb", "4c", 0, 0.2483, 0.25], ["Nb", "8f", 0, 0.1071, 0.5535], ["Mn", "4c", 0, 0.0477, 0.25], ["B", "4c", 0, 0.4337, 0.25], ["B", "8f", 0, 0.2724, 0.5332], ["B", "8f", 0, 0.3671, 0.651], ["B", "8f", 0, 0.4851, 0.5931]], "relaxed_in": "r²SCAN", "starting_structure": "a calculated one from the Alexandria database"}, "values": {"is_altermagnet": false, "largest_spin_moment_within_a_sphere_μB": 1.51}, "ground_state": {"method": "r²SCAN", "program": "dft", "energy_above_hull_meV_per_atom": 28, "magnetic_order": "antiferromagnetic"}, "notes_on_the_results": {"notes": ["In the calculated order, spins are parallel out to 6.31 Å, and opposed in all of the Mn–Mn pairs at 7.36 Å and in all at 7.48 Å. The real crystal's pattern can be another.", "It isn't an altermagnet, since a translation takes one spin's atoms to the other's, which makes the two spins' bands the same at every k-point. None of the orders that were searched is one."]}}